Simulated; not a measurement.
{"formula": "RbTlAl2Br8", "space_group": "R-3", "property": "spin–orbit splittings at the band edges", "method": {"name": "r²SCAN with spin–orbit coupling", "program": "dft", "known_error": "In our tests on 11 semiconductors with no atom heavier than tellurium, r²SCAN's split-off energies were typically 5% under the measured ones (in Carrier and Wei, arXiv:cond-mat/0403409), while its gaps are usually too narrow, and its spin splittings have had only one test against measurement (Sakano et al., arXiv:1205.3005)."}, "notes": ["The bands, and so the gap, were made self-consistent with spin–orbit coupling, with no atom moved.", "The crystal has an inversion, which with time reversal keeps every level twofold, so no band's spins are split.", "Coordinates of k are in the reciprocal axes of the conventional cell.", "The remaining notes are on the crystal's structure and ground state.", "Without spin–orbit coupling, the gap in r²SCAN+rVV10 of a halide of Tl or Pb is typically about 10% too narrow.", "With spin–orbit coupling a gap in r²SCAN+rVV10 is usually too narrow, so it needn't be nearer the real one than the gap without."], "values": {"r²SCAN_gap_without_the_coupling_eV": 4.56, "r²SCAN_gap_with_the_coupling_eV": 4.21, "valence_top_at": "near k = (0.11, 0.11, 0.17)", "conduction_bottom_at": "zone-boundary point k = (0, 0, 1.5)", "valence_spin_splitting_meV": 0, "valence_spin_splitting_coefficient_α_eV_Å": 0, "conduction_spin_splitting_meV": 0, "conduction_spin_splitting_coefficient_α_eV_Å": 0}, "structure": {"cell": {"a": 7.024, "c": 28.645}, "sites": [["Rb", "3a", 0, 0, 0], ["Tl", "3b", 0, 0, 0.5], ["Al", "6c", 0, 0, 0.2581], ["Br", "6c", 0, 0, 0.3384], ["Br", "18f", -0.0038, 0.394, 0.4357]], "relaxed_in": "r²SCAN+rVV10", "starting_structure": "a calculated one from the Alexandria database"}, "ground_state": {"method": "r²SCAN+rVV10", "program": "dft", "energy_above_hull_meV_per_atom": 8, "magnetic_order": "none"}, "notes_on_the_results": {"notes": ["Without the coupling, neither edge is a threefold level that lies clear of the other bands, so no split-off energy is given."]}, "run_times": {"this_property": ["r²SCAN single point, 2 runs (12 atoms): 6 s (25 k-points) and 13 s (108 k-points) on 4 vCPUs (Intel Xeon).", "r²SCAN single point with band energies (12 atoms, 25 k-points, bands at 52 k-points): 9 s on 16 vCPUs (Intel Xeon).", "r²SCAN single point with band energies (12 atoms, 25 k-points, bands at 18 k-points): 10 s on 4 vCPUs (Intel Xeon).", "r²SCAN+SOC single point with band energies (12 atoms, 25 k-points, with a search for the band edges over many further k-points): 9 s on 16 vCPUs (Intel Xeon).", "Together these used 6.7 vCPU-minutes."]}}